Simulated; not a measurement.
{"step": "Pt(CH3)2(CO)2* + H* → Pt(CH3)(CO)2* + CH4*", "face": "PtSi(011)", "about": "Part of a network of reactions for the thermal atomic layer deposition of PtSi on itself. The slab was cut from the crystal at rev-vdW-DF2's lattice (a = 5.657, b = 3.626, c = 5.967 Å), and is 8.2 Å thick, with its lowest 50% of atoms held and Si outermost. In rev-vdW-DF2 it had the lowest surface energy of 37 endings of 9 low-index faces that aren't polar, each in its smallest cell, at chemical potentials midway between those of the film's equilibria with its two neighbouring solids. In rev-vdW-DF2's tests of this slab with Cl, CO and an adatom, a finer k-mesh than the energies' moved an energy of adsorption by up to 0.02 eV (1.4%), and more held layers by 0.11 eV (9.7%), where the percentages are of those energies' mean size.", "method": "Plane-wave PAW DFT in our DFT code. rev-vdW-DF2 made the structures and vibrations, from starts that learned potentials proposed, and r²SCAN+rVV10, optB88-vdW and RPBE are single points on those structures. optB88-vdW is close kin to rev-vdW-DF2, so their agreement shows little, and RPBE has no dispersion, so it binds large fragments too weakly. A star marks what is adsorbed. Each fragment is alone in its cell on a clean face, where a film that grows is crowded and rough. Energies are electronic, with no zero-point energy unless they say so. The slab is Pt48Si48, with its lowest 48 atoms held, in a cell of 1.58 nm² by 27.5 Å, with a dipole correction. Its k-mesh is 2×2 shifted for structures and 2×2 shifted for energies, which are extrapolated from a Gaussian smearing of 0.2 eV. Each energy had a search for lower electronic states. rev-vdW-DF2's also tested for a magnet, and the other methods have spin only where it found one. Wavenumbers are with the slab held still, so by the reduced mass the stretch of a bond to one of its atoms is too low, by up to about half where that atom is much the lighter. Reactants and products are each at their lowest found, and apart, from runs that aren't among those timed here. For a metal complex that any cycle doses, a whole silane, H2, O2, O3 and N2O, that is only among the forms in which it lands from the gas. Atoms count as bonded within 1.22 times the sum of their covalent radii plus 0.1 Å, and hollows of different stacking aren't told apart.", "search": "The learned potential PET-MAD began 18 scans and 40 guesses with the bonds half made, and refined the lowest, which it also tried at 24 other places. Another learned potential climbed from 32 copies of the lowest tops. DFT tried 3 of the lowest paths, and a lower one may exist. Moves between sites and conformers are taken to be faster than the step. One calculator jumped between all these structures, which is the likely cause of any warning on its trajectory's energy.", "known_errors": ["Against 15 barriers of small molecules on Ru, Rh, Ir and NiAl, derived from measurements (three are those of functionals that match molecular beams, one of them RPBE), the mean absolute error was 0.41 eV (46% of the mean size) in rev-vdW-DF2, 0.50 (55%) in r²SCAN+rVV10, 0.35 (39%) in optB88-vdW and 0.16 (18%) in RPBE. On average rev-vdW-DF2 put the 7 from the gas 0.56 eV (77%) too low, the 5 splittings on the surface 0.29 eV (31%) too low and the 3 recombinations 0.28 eV (22%) too high. In rev-vdW-DF2, 29 differences between them of over 0.2 eV (0.87 on average) were 58% off, and 86% had the right sign. So rev-vdW-DF2 missed our pass mark (0.2 eV and 25%, with differences under 50% off and 85% right in sign). RPBE met it. Trends between faces are barely tested. No measured case had a halogen, a precursor or a large ligand, or was on Mo or a silicide.", "In all 26 whole reactions that were checked against tabulated enthalpies (of metal halides, carbonyls and RuO₄), all four methods put the way from the gaseous precursor to the film too far uphill, by a mean 1.6 to 1.9 eV a molecule (47% to 57% of the mean size). Their spread doesn't show this error, and how it's shared among the steps is unknown.", "A random 162 steps were searched again on PET-MAD alone, about three times as hard and from another seed. In rev-vdW-DF2 its top was over 0.1 eV lower (about 14% of a typical barrier) in 24, and that much higher in 11. Only 10 of the lower ones were converged saddles that lead to the products, and those were at most 0.5 eV lower.", "As a test of the program alone, VASP made r²SCAN+rVV10 single points on the same structures for 1099 steps of smaller fragments without spin. Its barriers differed from our DFT code's by a mean 0.004 eV (0.6% of their mean size), and by at most 0.03."], "outcome": "The top is a saddle that was converged on DFT's forces, with a negative curvature along its mode. DFT relaxations from its two sides gave the structures before and after it. Those could stop at 0.05 eV/Å, so either may be a shelf and no true minimum.", "top_above_the_reactants_eV": {"rev-vdW-DF2": 1.11, "r²SCAN+rVV10": 1.23, "optB88-vdW": 1.22, "RPBE": 1.26, "range": "0.15 eV, 12% of their mean size (0.12 eV without RPBE)"}, "reaction_energy_eV": {"rev-vdW-DF2": -0.35, "r²SCAN+rVV10": -0.22, "optB88-vdW": -0.34, "RPBE": -0.61, "range": "0.39 eV, 103% of their mean size (0.13 eV without RPBE)", "signs": "agree"}, "rates": {"about": "By transition-state theory, at kT/h over the highest in free energy of the top and the two sides, with no tunnelling, diffusion or count of equivalent paths. Where two fragments meet, a constant is per site, and is to be multiplied by both coverages. The adsorbate's atoms vibrate harmonically on a rigid slab, with imaginary modes and those under 50 cm⁻¹ raised to that, which understates the entropy of what is loosely bound.", "°C": [200, 300, 400], "forward": {"rev-vdW-DF2_zero_point_change_to_the_top_eV": -0.05, "rev-vdW-DF2_prefactor_over_the_top_at_300_°C_per_s": "1.6e+13", "log10_rate_constant_per_s": {"rev-vdW-DF2": [1.9, 3.9, 5.3], "r²SCAN+rVV10": [0.6, 2.9, 4.4], "optB88-vdW": [0.7, 2.9, 4.5], "RPBE": [0.3, 2.6, 4.2], "range": [1.6, 1.3, 1.1], "range_without_RPBE": [1.3, 1.0, 0.9]}}, "backward": {"rev-vdW-DF2_zero_point_change_to_the_top_eV": -0.11, "rev-vdW-DF2_prefactor_over_the_top_at_300_°C_per_s": "1.8e+10", "log10_rate_constant_per_s": {"rev-vdW-DF2": [-4.1, -1.6, 0.1], "r²SCAN+rVV10": [-4.0, -1.5, 0.2], "optB88-vdW": [-5.1, -2.5, -0.6], "RPBE": [-8.4, -5.2, -2.9], "range": [4.4, 3.7, 3.1], "range_without_RPBE": [1.1, 1.0, 0.8]}}}, "in_rev-vdW-DF2": {"apart": {"Pt(CH3)2(CO)2*": "Pt to 1 Si; C to 1 Si", "H*": "H to 1 Si", "Pt(CH3)(CO)2*": "Pt to 1 Pt and 2 Si", "CH4*": "no bond to the slab"}, "along_the_path": {"before": {"eV_against_the_top_on_the_structures_mesh": -0.56, "parting_Pt1–C2_Å": 2.18, "forming_C2–H14_Å": 2.6, "bonded": "Pt to 1 Pt and 1 Si; C to 1 Si; H to 1 Pt"}, "top": {"eV_against_the_top_on_the_structures_mesh": 0.0, "parting_Pt1–C2_Å": 2.34, "forming_C2–H14_Å": 1.61, "bonded": "Pt to 1 Pt and 1 Si; C to 1 Si"}, "after": {"eV_against_the_top_on_the_structures_mesh": -1.37, "parting_Pt1–C2_Å": 3.82, "forming_C2–H14_Å": 1.1, "bonded": "Pt to 1 Pt and 1 Si; C to 1 Si"}}, "at_the_top": {"bonds_to_the_slab_Å": {"Pt1–Si(s)": [2.39], "Pt1–Pt(s)": [2.87], "C12–Si(s)": [1.99]}, "own_bonds_Å": {"Pt1–C2": 2.34, "Pt1–C6": 2.15, "Pt1–C10": 1.95, "C10–O11": 1.15, "Pt1–C12": 2.13, "C12–O13": 1.19, "Pt1–H14": 1.72}, "bader_charge_e": -0.72, "bader_charges_e": {"Pt1": 0.12, "C2": -0.17, "C6": -0.12, "C10": 1.04, "O11": -1.1, "C12": 0.41, "O13": -1.07}, "work_function_eV": {"clean": 5.07, "with_it": 5.0}, "d_band_centre_of_the_bonded_atoms_when_clean_eV": -3.52, "largest_move_of_a_slab_atom_Å": 0.12, "wavenumbers_cm-1": "1094i 42 46 57 60 68 80 91 98 117 130 138 182 256 332 365 385 391 401 484 493 573 600 790 799 837 898 1151 1197 1401 1403 1410 1417 1636 1742 2027 2958 2963 3055 3058 3072 3083", "structure_Å": "Pt1 0.00 0.00 1.83; C2 -1.93 -1.04 2.62; H3 -2.82 -0.41 2.55; H4 -1.57 -1.10 3.66; H5 -2.14 -2.05 2.25; C6 1.11 0.18 3.66; H7 2.01 -0.45 3.57; H8 1.40 1.22 3.86; H9 0.47 -0.20 4.46; C10 -0.55 1.84 2.17; O11 -0.74 2.89 2.60; C12 0.67 -2.02 1.78; O13 1.15 -2.65 2.67; H14 -1.42 -0.67 1.14; Pt(s) -0.61 -0.51 -0.93; Si(s) 1.46 0.62 0.04; Si(s) 0.29 -2.63 -0.08"}}, "run_times": ["a search for a fragment's poses with the learned potential PET-MAD (109 atoms): 2,418 s on 16 vCPUs (Intel Xeon).", "a search for a step's saddles with the learned potential PET-MAD (110 atoms): 1,537 s on 16 vCPUs (AMD EPYC).", "rev-vdW-DF2 search for a saddle and its ends in our DFT code, with the learned potential PET-MAD choosing the steps, 2 runs (110 atoms): 962 to 1,363 s each on 16 vCPUs (AMD EPYC, Intel Xeon).", "rev-vdW-DF2 relaxation of a slab in our DFT code (96 atoms): 43 s on 16 vCPUs (AMD EPYC).", "rev-vdW-DF2 single point on a slab in our DFT code, with a search for lower electronic states, 3 runs (96 to 110 atoms): 36 to 480 s each on 16 vCPUs (AMD EPYC, Intel Xeon).", "r²SCAN+rVV10 single point on a slab in our DFT code, with a search for lower electronic states, 2 runs (96 to 110 atoms): 139 to 270 s each on 16 vCPUs (AMD EPYC).", "optB88-vdW single point on a slab in our DFT code, with a search for lower electronic states, 2 runs (96 to 110 atoms): 39 to 72 s each on 16 vCPUs (AMD EPYC).", "RPBE single point on a slab in our DFT code, with a search for lower electronic states, 2 runs (96 to 110 atoms): 25 to 56 s each on 16 vCPUs (AMD EPYC).", "searches for saddles and their ends with a learned potential, and not DFT (110 atoms): 34 s on one shared H100.", "rev-vdW-DF2 force constants of an adsorbate by finite differences in our DFT code, 3 runs (110 atoms): 739 to 2,181 s each on 16 vCPUs (AMD EPYC, Intel Xeon)."]}